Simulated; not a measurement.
{"formula": "La2RhAgZn4", "space_group": "Amm2", "property": "optical response and colour of a metal", "method": {"name": "r²SCAN", "program": "dft", "known_error": "In our tests on 21 metals, its reflectance near 633 nm missed the measured one by 4 percentage points in the median, but by 19 to 28 in copper, TiN and AuAl₂, and in an earlier test by 38 in VN."}, "notes": ["The spectrum is that of independent particles, without local fields or spin–orbit coupling. The free electrons' damping isn't calculated, but taken as 0.1 eV. The transitions between bands are smeared by 0.1 eV, and their lifetimes, which would smooth peaks and dips, are left out.", "A reflectance is a flat surface's at normal incidence, and the colour is that of its mirror reflection in daylight. They and ε are means over polarisations. The film is free-standing and has that mean ε, and the sunlight is AM1.5G. The sphere is far smaller than the wavelength, and a value for a range is a mean over photon energy.", "r²SCAN misplaces the f levels of La, so the transitions from or to them are unreliable.", "The lowest plasmon is taken as the first energy at which ε₁ rises through zero with an ε₂ under 2, or under 5 if that zero is sharp. The strongest peak of energy loss can lie far higher. Over 8 eV ε₁ often grazes zero, so the plasmon can be many eV wide, and another zero could have counted. Its energy hasn't been tested against measurement."], "values": {"unscreened_plasma_energy_of_free_electrons_eV": 3.58, "least_unscreened_plasma_energy_over_polarisations_eV": 3.02, "polarisation_of_plasmon_and_onset": "along b", "lowest_plasmon_eV": 12.24, "interband_onset_eV": null, "reflectance_percent": {"450 nm": 52, "550 nm": 57, "633 nm": 56, "650 nm": 57}, "permittivity_at_633_nm": {"ε1": -1.9, "ε2": 21}, "interband_ε2": {"0.5 eV": 86, "0.75 eV": 41, "1 eV": 31, "1.25 eV": 31, "1.5 eV": 23, "2 eV": 21, "3 eV": 12, "5 eV": 6.4}, "plasmonic_quality_−ε1/ε2_at_633_nm": 0.09, "colour_CIELAB": {"L*": 80, "a*": -2, "b*": 4, "C*": 4}, "sunlight_absorbed_by_an_opaque_piece_percent": 39, "daylight_through_a_10_nm_film_percent": 23, "width_of_hyperbolic_range_eV": 0.0, "absorption_of_a_small_sphere_in_water_um2_per_um3": {"400 to 700 nm": 18, "700 to 1350 nm": 5.6}, "mean_interband_ε2_from_800_to_2500_nm": 38}, "structure": {"cell": {"a": 7.185, "b": 4.481, "c": 9.965}, "sites": [["La", "2a", 0, 0, 0], ["La", "2b", 0.5, 0, 0.145], ["Rh", "2a", 0, 0, 0.2678], ["Ag", "2b", 0.5, 0, 0.8536], ["Zn", "4c", 0.1839, 0, 0.7066], ["Zn", "4c", 0.3033, 0, 0.4263]], "relaxed_in": "r²SCAN", "starting_structure": "a calculated one from the Open Quantum Materials Database"}, "ground_state": {"method": "r²SCAN", "program": "dft", "energy_above_hull_meV_per_atom": 46, "magnetic_order": "none"}, "notes_on_the_results": {"notes": ["The free electrons' plasma energy is 3.58 eV (3.3 along a, 4.3 along b and 3.0 along c). The plasmon is given for light polarised along b, where the crystal conducts best. That polarisation's ε₁ first rises through zero at 4.03 eV, but with an ε₂ of 6.9 that is too damped to count as a plasmon. The lowest zero that is sharp, or has little loss, is the plasmon at 12.24 eV.", "For light polarised along b, the ε₂ of the transitions between bands is already over 1 at 0.3 eV, the lowest energy that is looked at, so no onset is given. A clear window, in which it stays under 1 just above the plasmon, is looked for only where the plasmon lies under 5 eV.", "At 633 nm, by axis, ε is −1.2 + 14i along a, −6.8 + 17i along b and 2.3 + 32i along c. Depending on the polarisation, it reflects 49% along a, 60% along b and 60% along c, a contrast of 11 points.", "The absorption of a small sphere of it in water has no strong, clear peak between 0.5 and 5 eV, but rises to 80 μm² per μm³ by 5 eV. The sphere's plasmon needs ε₁ near −3.5 and a small ε₂.", "From 0.74 eV to 1.31 eV, ε₁ is negative for one polarisation and positive for another, and that is the widest of several such stretches. But to count as hyperbolic it has to be larger in size than ε₂ in both, and no such range is 0.05 eV wide. Within that stretch it comes nearest at 1.04 eV, where ε is −16 + 25i along a, −12 + 35i along b and 12 + 37i along c."]}, "run_times": {"this_property": ["r²SCAN single point with independent-particle optics (8 atoms, 400 k-points, 200-point k-mesh for the optics, 130 bands, k·p interpolation between the k-points): 2.0 min on 4 vCPUs (AMD EPYC)."]}}